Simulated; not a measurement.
{"formula": "MgBeSe2", "space_group": "I-42d", "property": "surface energy and band edges", "of": {"face": "(1 0 2)", "termination": "Se, with Mg2Be2Se2 at 0.18 Å beneath it as cut"}, "method": {"name": "r²SCAN on a slab, with HSE06 for the band edges that are marked so", "program": "dft", "known_error": "In our tests on ten faces, ionisation energies were on average 0.4 eV off in HSE06 and 0.8 in r²SCAN, and up to 1.1 and 1.7 too low (MgO), and seven faces' affinities 0.3 and 0.4 eV off on average, and up to 0.9 and 1.2; the surface energy is untested."}, "notes": ["The cut breaks 4.6 Be–Se (2.26 Å) and 4.6 Mg–Se (2.57 Å) bonds per nm², for the two new faces together.", "The slab is bare and stoichiometric. A learned potential (PET-OMat) chose its cut and starting positions, from which r²SCAN relaxed it, with its middle held. A reconstruction may have been missed.", "The remaining notes are on the crystal's structure and ground state.", "The gap in r²SCAN is typically 20 to 30% too narrow, by our tests."], "values": {"surface_energy_J_per_m2": 0.5, "ionisation_energy_eV": 6.31, "electron_affinity_eV": 3.05, "ionisation_energy_hse06_eV": 6.6, "electron_affinity_hse06_eV": 2.96, "gap_at_face_eV": 3.26, "tensile_surface_stress_averaged_over_directions_N_per_m": 0.2, "outer_atoms_move_out_from_slab_middle_A": {"Se": 0.07}}, "structure": {"cell": {"a": 5.644, "c": 10.715}, "sites": [["Mg", "4a", 0, 0, 0], ["Be", "4b", 0, 0, 0.5], ["Se", "8d", 0.2962, 0.25, 0.125]], "relaxed_in": "r²SCAN", "starting_structure": "a calculated one from the Alexandria database", "slab": {"atoms": 72, "thickness_A": 17.5, "surface_cell": {"a": 5.64, "b": 15.56, "gamma": 90.0}}}, "ground_state": {"method": "r²SCAN", "program": "dft", "energy_above_hull_meV_per_atom": 44, "magnetic_order": "none"}, "run_times": {"this_property": ["The learned potential PET-OMat, first guess at the structure, which DFT may not use (8 atoms): 10 s on 4 vCPUs (AMD EPYC).", "The learned potential PET-OMat, screening and relaxations of candidate slabs, 3 runs (at most 128 atoms): from 26 s (1 face) to 5.5 min (13 faces) on 16 vCPUs, summing to 7.1 min.", "r²SCAN relaxation in a fixed cell, 6 runs (cell with vacuum): from 15 s (24 atoms, 9 k-points, 4 steps) to 53 s (80 atoms, 6 k-points, 5 steps) on 16 vCPUs (AMD EPYC), summing to 3.4 min.", "r²SCAN single point, 5 runs (cell with vacuum): from 15 s (40 atoms, 9 k-points) to 57 s (80 atoms, 8 k-points) on 16 vCPUs (AMD EPYC), summing to 2.7 min.", "r²SCAN single point, 7 runs: from 8 s (8 atoms, 63 k-points) to 33 s (48 atoms, 3 k-points, cell with vacuum) on 4 vCPUs (AMD EPYC), summing to 2.4 min.", "r²SCAN single point with band energies, 3 runs (cell with vacuum): from 44 s (40 atoms, 9 k-points, bands at 20 k-points) to 2.8 min (80 atoms, 8 k-points, bands at 18 k-points) on 16 vCPUs (AMD EPYC), summing to 5.7 min.", "r²SCAN single point with band energies, 2 runs (8 atoms, bands at 1 k-point): 6 s (32 k-points) and 7 s (75 k-points) on 4 vCPUs (AMD EPYC).", "HSE06 single point with band energies (8 atoms, 32 k-points, bands at 1 k-point): 16 s on 16 vCPUs (AMD EPYC).", "HSE06 single point, 3 runs (cell with vacuum): from 24 s (24 atoms, 4 k-points) to 97 s (48 atoms, 3 k-points) on 16 vCPUs (AMD EPYC), summing to 3.2 min.", "Together these used 6.1 vCPU-hours.", "These runs were for 3 cuts of its faces together."]}}